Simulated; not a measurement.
{"formula": "Sc4GeSe3", "space_group": "I4/mmm", "property": "phonon-limited electrical resistivity", "method": {"name": "Harmonic phonons and their coupling to the electrons by linear response in r²SCAN, without spin–orbit coupling, and then the Boltzmann equation, whose result our own script scales to the converged plasma energy", "program": "dft", "known_error": "In our tests it gave 0.35 to 1.6 times the measured resistivities of 37 compounds, and typically 0.85 times."}, "notes": ["The mesh of phonons stands for a supercell 15 Å wide. The electrons' smearing of 0.4 eV, with which the phonons were calculated, can hide a weak charge-density wave. For the sums over the Fermi surface, the phonons and their coupling were interpolated onto a much denser mesh.", "The resistivity that is given without an axis is the inverse of the conductivity's mean over directions, the mean free path is a mean too, and the plasma energy a root mean square.", "In our tests on 20 superconductors, λ in r²SCAN was typically 1.5 times the value inferred from experiment."], "caution": "Some of these results are doubtful; see the notes after them.", "values": {"resistivity_300K_microohm_cm": 24, "resistivity_by_axis_300K_microohm_cm": {"a": 22, "c": 30}, "resistivity_rise_300K_percent_per_K": 0.37, "resistivity_77K_microohm_cm": 3.1, "resistivity_of_8nm_wire_along_best_of_three_axes_300K_microohm_cm": 34, "current_weighted_mean_free_path_300K_nm": 7.1, "drude_lifetime_300K_fs": 11, "electronic_thermal_conductivity_by_wiedemann_franz_300K_W_per_m_K": 30, "plasma_energy_eV": 4.2, "plasma_energy_by_axis_eV": {"a": 4.5, "c": 3.6}, "root_mean_square_fermi_speed_1e6_m_per_s": 0.58, "states_of_both_spins_at_fermi_level_per_eV_per_atom": 0.41, "electron_phonon_coupling_lambda": 0.3, "transport_electron_phonon_coupling": 0.39, "phonon_energy_below_which_half_of_the_transport_coupling_lies_meV": 21, "phonon_energy_below_which_half_of_the_resistivity_at_77K_lies_meV": 19}, "structure": {"cell": {"a": 5.463, "c": 11.009}, "sites": [["Sc", "4c", 0, 0.5, 0], ["Sc", "4e", 0, 0, 0.2401], ["Ge", "2a", 0, 0, 0], ["Se", "2b", 0, 0, 0.5], ["Se", "4d", 0, 0.5, 0.25]], "relaxed_in": "r²SCAN", "starting_structure": "a calculated one from the Alexandria database"}, "ground_state": {"method": "r²SCAN", "program": "dft", "energy_above_hull_meV_per_atom": 0, "magnetic_order": "none"}, "notes_on_the_results": {"notes": ["In μΩ cm, the resistivity is 1207 times the transport coupling, λ_tr, over the square of the plasma energy in eV, times 0.94 for how fully 300 K excites the phonons, and times 0.96 for the rest: the current favours the states that scatter least, and the bands change within kT of the Fermi level. The rise with temperature and the value at 77 K are by Ziman's formula, which at 77 K lay 10 to 80% above the full Boltzmann equation in our tests.", "The wire is a square one along a, the best of three directions at right angles, whose walls scatter every electron diffusely. Wires in other directions may differ: in our two tests on cubic metals, they gave up to 7% more in NiAl, and about twice as much in ReO₃.", "The mean free path isn't scaled to the converged plasma energy, and its convergence with the mesh for the Fermi surface wasn't checked. With an eighth of the points on the mesh for the Fermi surface, the resistivity comes out 3% lower, and changes by up to 4% along single directions, and the wire's differs by 1%. The full mesh's density of states is within 3% of the converged one. The phonons' own mesh wasn't refined. At q = (0.5, 0, 0.5) in the reciprocal axes of the cell that is given, where a distortion would double the primitive cell, the phonons are merely interpolated, so an instability there could be missed."]}, "run_times": {"this_property": ["r²SCAN single point, 2 runs (8 atoms): 6 s (75 k-points) and 13 s (600 k-points) on 4 vCPUs (AMD EPYC).", "r²SCAN relaxation (8 atoms, 245 k-points, 4 steps): 11 s on 4 vCPUs (AMD EPYC).", "r²SCAN DFPT electron–phonon coupling with its ground state, Boltzmann resistivity and Eliashberg equations (8 atoms, 128 k-points, 16-point q-mesh, 3,456-point fine k- and q-mesh): 49 min on 60 vCPUs (Intel Xeon).", "Together these used 49 vCPU-hours."]}}